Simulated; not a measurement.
{"formula": "Y3Cu4Al7", "space_group": "C2/m", "property": "electric field gradients and quadrupole couplings", "method": {"name": "r²SCAN", "program": "dft", "known_error": "In our tests on 74 crystals, 83 quadrupole couplings of various elements lay typically 10% from the measured ones, and within 25% four times in five, though small ones can be far off."}, "notes": ["The gradients are for atoms at rest. Vzz is the tensor's principal value of largest size. A coupling is the size of eQVzz/h, for the isotope's tabulated quadrupole moment Q (Stone, IAEA, INDC(NDS)-0833, 2021). A site's number counts its element's sites in the structure's order."], "caution": "Some of these results are doubtful; see the notes after them.", "structure": {"cell": {"a": 15.576, "b": 4.194, "c": 9.581, "beta": 128.16}, "sites": [["Y", "2a", 0, 0, 0], ["Y", "4i", 0.305, 0, 0.3116], ["Cu", "4i", 0.3424, 0, 0.7044], ["Cu", "4i", 0.4966, 0, 0.2953], ["Al", "2c", 0, 0, 0.5], ["Al", "4i", 0.1328, 0, 0.8541], ["Al", "4i", 0.138, 0, 0.4098], ["Al", "4i", 0.3432, 0, 0.9647]], "relaxed_in": "r²SCAN", "starting_structure": "a guess, made by putting other elements into another crystal's structure, and relaxing or resizing it with learned potentials"}, "values": {"sites": {"Y1": {"Vzz_1e21_V_per_m2": -4.64, "asymmetry": 0.12}, "Y2": {"Vzz_1e21_V_per_m2": 2.49, "asymmetry": 0.25}, "Cu1": {"Vzz_1e21_V_per_m2": 2.04, "asymmetry": 0.93, "Vzz_axis": "at 72° to its shortest bond (to Al)", "isotope": "63Cu", "quadrupole_coupling_size_MHz": 10.8, "highest_NQR_line_MHz": 6.16}, "Cu2": {"Vzz_1e21_V_per_m2": -2.74, "asymmetry": 0.17, "Vzz_axis": "at 18° to its shortest bond (to Cu)", "isotope": "63Cu", "quadrupole_coupling_size_MHz": 14.6, "highest_NQR_line_MHz": 7.32}, "Al1": {"Vzz_1e21_V_per_m2": -1.1, "asymmetry": 0.05, "isotope": "27Al", "quadrupole_coupling_size_MHz": 3.89, "highest_NQR_line_MHz": 1.17}, "Al2": {"Vzz_1e21_V_per_m2": 1.97, "asymmetry": 0.74, "isotope": "27Al", "quadrupole_coupling_size_MHz": 6.98, "highest_NQR_line_MHz": 1.93}, "Al3": {"Vzz_1e21_V_per_m2": 2.4, "asymmetry": 0.22, "isotope": "27Al", "quadrupole_coupling_size_MHz": 8.52, "highest_NQR_line_MHz": 2.53}, "Al4": {"Vzz_1e21_V_per_m2": 0.84, "asymmetry": 0.15, "isotope": "27Al", "quadrupole_coupling_size_MHz": 2.98, "highest_NQR_line_MHz": 0.89}}}, "ground_state": {"method": "r²SCAN", "program": "dft", "energy_above_hull_meV_per_atom": 73, "magnetic_order": "none"}, "notes_on_the_results": {"notes": ["By Löwdin's projections, Cu1's d orbitals hold 9.70 electrons, and dxy + dx²−y² − (dxz + dyz)/2 − dz² is −0.01, with z along the axis of Vzz; Cu2's d orbitals hold 9.69 electrons, and dxy + dx²−y² − (dxz + dyz)/2 − dz² is 0.00, with z along the axis of Vzz. These counts move charge from anions to cations, so they compare only between sites with like neighbours, and to about 0.03 electron. A positive imbalance makes Vzz more positive, but uneven p orbitals, which aren't counted, often outweigh it.", "At Y1, Y2, Al1, Al2, Al3 and Al4, a coarser mesh of k-points may change the gradient by up to a quarter, or by 0.04 × 10²¹ V/m² where it is small.", "Where the asymmetry is near 1, Vzz's sign and axis say little."]}, "run_times": {"this_property": ["r²SCAN single point with electric field gradients, 2 runs (14 atoms): 15 s (400 k-points) and 21 s (768 k-points) on 16 vCPUs (AMD EPYC).", "r²SCAN single point (14 atoms, 400 k-points): 20 s on 16 vCPUs (AMD EPYC).", "Together these used 15 vCPU-minutes."]}}